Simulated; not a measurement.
{"series": "Core levels after adsorption of AlCl3 on monoclinic HfO₂(001)", "what_changes": "how the surface is ended", "about": "These values are gathered from the members' own records, and the series may have further members that aren't given here. A pair of members is compared in the methods that have both. The methods disagree on it if two put it in opposite orders, each by more than any stated margin, and it's otherwise too close to tell if one is within that margin. Signs are counted likewise. A percentage is null where the mean size is within the margin. Agreement between methods doesn't show that they're right.", "quantities": [{"quantity": "Al 2p3/2 binding energy from the clean face's vacuum level, in eV", "methods_and_checks": ["Plane-wave PAW DFT in VASP 6.6.1, as the difference of total energies with and without a core hole, corrected on a surface for the hole's periodic images. Each functional takes the same structure, which r²SCAN+rVV10 in our DFT code relaxed, mostly from a learned potential's proposal. Each element's binding energies are tied to one measured line, so the functionals' agreement on their size shows little, and it's their changes between members that test them. The runs have a frozen core, and on our test molecules r²SCAN's 2p shifts of Al, Si, P and S were on average 6 to 7% larger than all-electron PySCF's, by up to 0.6 eV, and some metals' were off by as large a share or more. A small shift whose initial- and final-state parts nearly cancel can be off by a larger one. A member with unlike atoms of an element gives the sort that its note names. Unless the quantity names an element, that atom can be of another element from one member to the next, as the one that binds comes first. Outside metals each face has its own zero, its vacuum level, so a change of binding energy between faces includes that of their potentials, and spectra wouldn't show it as it stands. Members can differ in their site and coverage, and their own records have the known errors."], "members": [{"member": "bare monoclinic HfO₂(001)", "note": "2p3/2 of Al in AlCl3, bonded to 3 Cl, and to 2 O of the surface; its sort is unchecked against measurements", "r²SCAN": 79.82, "HSE06": 79.78, "PBEsol": 79.57}, {"member": "fluorinated monoclinic HfO₂(001), with 7.6 bridging F per nm²", "note": "2p3/2 of Al in AlCl3, bonded to 3 Cl, and to O of the surface; its sort is unchecked against measurements", "r²SCAN": 80.75, "HSE06": 80.76, "PBEsol": 80.48}, {"member": "hydroxylated monoclinic HfO₂(001), with 7.6 bridging OH per nm²", "note": "2p3/2 of Al in AlCl3, bonded to 3 Cl, and to O of the surface; its sort is unchecked against measurements", "r²SCAN": 79.95, "HSE06": 79.93, "PBEsol": 79.7}], "agreement": {"margin": 0.1, "all methods": {"on_each_member's_sign": {"agree": 3, "disagree": 0}, "on_each_pair's_order": {"agree": 3, "disagree": 0}}, "HSE06 against r²SCAN": {"on_each_member's_sign": {"agree": 3, "disagree": 0}, "on_each_pair's_order": {"agree": 3, "disagree": 0}, "mean_difference": -0.0167, "mean_absolute_difference_as_percent_of_the_mean_size": 0.0, "mean_absolute_difference_in_changes_between_members_as_percent_of_their_mean_size": 5.4}, "PBEsol against r²SCAN": {"on_each_member's_sign": {"agree": 3, "disagree": 0}, "on_each_pair's_order": {"agree": 3, "disagree": 0}, "mean_difference": -0.257, "mean_absolute_difference_as_percent_of_the_mean_size": 0.3, "mean_absolute_difference_in_changes_between_members_as_percent_of_their_mean_size": 2.2}}}, {"quantity": "shift from free AlCl3's Al bonded to 3 Cl, in eV", "methods_and_checks": ["Plane-wave PAW DFT in VASP 6.6.1, as the difference of total energies with and without a core hole, corrected on a surface for the hole's periodic images. Each functional takes the same structure, which r²SCAN+rVV10 in our DFT code relaxed, mostly from a learned potential's proposal. Each element's binding energies are tied to one measured line, so the functionals' agreement on their size shows little, and it's their changes between members that test them. The runs have a frozen core, and on our test molecules r²SCAN's 2p shifts of Al, Si, P and S were on average 6 to 7% larger than all-electron PySCF's, by up to 0.6 eV, and some metals' were off by as large a share or more. A small shift whose initial- and final-state parts nearly cancel can be off by a larger one. A member with unlike atoms of an element gives the sort that its note names. Unless the quantity names an element, that atom can be of another element from one member to the next, as the one that binds comes first. Outside metals each face has its own zero, its vacuum level, so a change of binding energy between faces includes that of their potentials, and spectra wouldn't show it as it stands. Members can differ in their site and coverage, and their own records have the known errors."], "members": [{"member": "bare monoclinic HfO₂(001)", "note": "2p3/2 of Al in AlCl3, bonded to 3 Cl, and to 2 O of the surface; counted from free AlCl3's Al bonded to 3 Cl; its sort is unchecked against measurements", "r²SCAN": -2.82, "HSE06": -2.86, "PBEsol": -2.84}, {"member": "fluorinated monoclinic HfO₂(001), with 7.6 bridging F per nm²", "note": "2p3/2 of Al in AlCl3, bonded to 3 Cl, and to O of the surface; counted from free AlCl3's Al bonded to 3 Cl; its sort is unchecked against measurements", "r²SCAN": -1.89, "HSE06": -1.88, "PBEsol": -1.93}, {"member": "hydroxylated monoclinic HfO₂(001), with 7.6 bridging OH per nm²", "note": "2p3/2 of Al in AlCl3, bonded to 3 Cl, and to O of the surface; counted from free AlCl3's Al bonded to 3 Cl; its sort is unchecked against measurements", "r²SCAN": -2.69, "HSE06": -2.71, "PBEsol": -2.71}], "agreement": {"margin": 0.1, "all methods": {"on_each_member's_sign": {"agree": 3, "disagree": 0}, "on_each_pair's_order": {"agree": 3, "disagree": 0}}, "HSE06 against r²SCAN": {"on_each_member's_sign": {"agree": 3, "disagree": 0}, "on_each_pair's_order": {"agree": 3, "disagree": 0}, "mean_difference": -0.0167, "mean_absolute_difference_as_percent_of_the_mean_size": 0.9, "mean_absolute_difference_in_changes_between_members_as_percent_of_their_mean_size": 5.4}, "PBEsol against r²SCAN": {"on_each_member's_sign": {"agree": 3, "disagree": 0}, "on_each_pair's_order": {"agree": 3, "disagree": 0}, "mean_difference": -0.0267, "mean_absolute_difference_as_percent_of_the_mean_size": 1.1, "mean_absolute_difference_in_changes_between_members_as_percent_of_their_mean_size": 2.2}}}, {"quantity": "Cl 2p3/2 binding energy from the clean face's vacuum level, in eV", "methods_and_checks": ["Plane-wave PAW DFT in VASP 6.6.1, as the difference of total energies with and without a core hole, corrected on a surface for the hole's periodic images. Each functional takes the same structure, which r²SCAN+rVV10 in our DFT code relaxed, mostly from a learned potential's proposal. Each element's binding energies are tied to one measured line, so the functionals' agreement on their size shows little, and it's their changes between members that test them. The runs have a frozen core, and on our test molecules r²SCAN's 2p shifts of Al, Si, P and S were on average 6 to 7% larger than all-electron PySCF's, by up to 0.6 eV, and some metals' were off by as large a share or more. A small shift whose initial- and final-state parts nearly cancel can be off by a larger one. A member with unlike atoms of an element gives the sort that its note names. Unless the quantity names an element, that atom can be of another element from one member to the next, as the one that binds comes first. Outside metals each face has its own zero, its vacuum level, so a change of binding energy between faces includes that of their potentials, and spectra wouldn't show it as it stands. Members can differ in their site and coverage, and their own records have the known errors."], "members": [{"member": "bare monoclinic HfO₂(001)", "note": "2p3/2 of Cl in AlCl3, bonded to Al, and to 2 Hf of the surface; the mean of 1 at 204.47 and 1 at 204.76 in r²SCAN; its sort is unchecked against measurements", "r²SCAN": 204.61, "HSE06": 204.63, "PBEsol": 204.65}, {"member": "fluorinated monoclinic HfO₂(001), with 7.6 bridging F per nm²", "note": "2p3/2 of Cl in AlCl3, bonded to Al, and to Hf of the surface; its sort is unchecked against measurements", "r²SCAN": 204.83, "HSE06": 204.84, "PBEsol": 204.81}, {"member": "hydroxylated monoclinic HfO₂(001), with 7.6 bridging OH per nm²", "note": "2p3/2 of Cl in AlCl3, bonded to Al, and to Hf of the surface; its sort is unchecked against measurements", "r²SCAN": 204.43, "HSE06": 204.43, "PBEsol": 204.41}], "agreement": {"margin": 0.1, "all methods": {"on_each_member's_sign": {"agree": 3, "disagree": 0}, "on_each_pair's_order": {"agree": 3, "disagree": 0}}, "HSE06 against r²SCAN": {"on_each_member's_sign": {"agree": 3, "disagree": 0}, "on_each_pair's_order": {"agree": 3, "disagree": 0}, "mean_difference": 0.01, "mean_absolute_difference_as_percent_of_the_mean_size": 0.0, "mean_absolute_difference_in_changes_between_members_as_percent_of_their_mean_size": 5.0}, "PBEsol against r²SCAN": {"on_each_member's_sign": {"agree": 3, "disagree": 0}, "on_each_pair's_order": {"agree": 3, "disagree": 0}, "mean_difference": 0.0, "mean_absolute_difference_as_percent_of_the_mean_size": 0.0, "mean_absolute_difference_in_changes_between_members_as_percent_of_their_mean_size": 15.0}}}, {"quantity": "shift from free AlCl3's Cl bonded to Al, in eV", "methods_and_checks": ["Plane-wave PAW DFT in VASP 6.6.1, as the difference of total energies with and without a core hole, corrected on a surface for the hole's periodic images. Each functional takes the same structure, which r²SCAN+rVV10 in our DFT code relaxed, mostly from a learned potential's proposal. Each element's binding energies are tied to one measured line, so the functionals' agreement on their size shows little, and it's their changes between members that test them. The runs have a frozen core, and on our test molecules r²SCAN's 2p shifts of Al, Si, P and S were on average 6 to 7% larger than all-electron PySCF's, by up to 0.6 eV, and some metals' were off by as large a share or more. A small shift whose initial- and final-state parts nearly cancel can be off by a larger one. A member with unlike atoms of an element gives the sort that its note names. Unless the quantity names an element, that atom can be of another element from one member to the next, as the one that binds comes first. Outside metals each face has its own zero, its vacuum level, so a change of binding energy between faces includes that of their potentials, and spectra wouldn't show it as it stands. Members can differ in their site and coverage, and their own records have the known errors."], "members": [{"member": "bare monoclinic HfO₂(001)", "note": "2p3/2 of Cl in AlCl3, bonded to Al, and to 2 Hf of the surface; the mean of 1 at -1.96 and 1 at -1.67 in r²SCAN; counted from free AlCl3's Cl bonded to Al; its sort is unchecked against measurements", "r²SCAN": -1.82, "HSE06": -1.8, "PBEsol": -1.79}, {"member": "fluorinated monoclinic HfO₂(001), with 7.6 bridging F per nm²", "note": "2p3/2 of Cl in AlCl3, bonded to Al, and to Hf of the surface; counted from free AlCl3's Cl bonded to Al; its sort is unchecked against measurements", "r²SCAN": -1.6, "HSE06": -1.58, "PBEsol": -1.63}, {"member": "hydroxylated monoclinic HfO₂(001), with 7.6 bridging OH per nm²", "note": "2p3/2 of Cl in AlCl3, bonded to Al, and to Hf of the surface; counted from free AlCl3's Cl bonded to Al; its sort is unchecked against measurements", "r²SCAN": -2.0, "HSE06": -2.0, "PBEsol": -2.04}], "agreement": {"margin": 0.1, "all methods": {"on_each_member's_sign": {"agree": 3, "disagree": 0}, "on_each_pair's_order": {"agree": 3, "disagree": 0}}, "HSE06 against r²SCAN": {"on_each_member's_sign": {"agree": 3, "disagree": 0}, "on_each_pair's_order": {"agree": 3, "disagree": 0}, "mean_difference": 0.0133, "mean_absolute_difference_as_percent_of_the_mean_size": 0.7, "mean_absolute_difference_in_changes_between_members_as_percent_of_their_mean_size": 5.0}, "PBEsol against r²SCAN": {"on_each_member's_sign": {"agree": 3, "disagree": 0}, "on_each_pair's_order": {"agree": 3, "disagree": 0}, "mean_difference": -0.0133, "mean_absolute_difference_as_percent_of_the_mean_size": 1.8, "mean_absolute_difference_in_changes_between_members_as_percent_of_their_mean_size": 17.5}}}, {"quantity": "shift from the substrate's own line, of a surface atom that the species has changed, in eV", "methods_and_checks": ["Plane-wave PAW DFT in VASP 6.6.1, as the difference of total energies with and without a core hole, corrected on a surface for the hole's periodic images. Each functional takes the same structure, which r²SCAN+rVV10 in our DFT code relaxed, mostly from a learned potential's proposal. Each element's binding energies are tied to one measured line, so the functionals' agreement on their size shows little, and it's their changes between members that test them. The runs have a frozen core, and on our test molecules r²SCAN's 2p shifts of Al, Si, P and S were on average 6 to 7% larger than all-electron PySCF's, by up to 0.6 eV, and some metals' were off by as large a share or more. A small shift whose initial- and final-state parts nearly cancel can be off by a larger one. A member with unlike atoms of an element gives the sort that its note names. Unless the quantity names an element, that atom can be of another element from one member to the next, as the one that binds comes first. Outside metals each face has its own zero, its vacuum level, so a change of binding energy between faces includes that of their potentials, and spectra wouldn't show it as it stands. Members can differ in their site and coverage, and their own records have the known errors."], "members": [{"member": "bare monoclinic HfO₂(001)", "note": "4f7/2 of surface Hf bonded to 5 O, and to Cl of the species; its sort is unchecked against measurements", "r²SCAN": 0.16, "HSE06": 0.18, "PBEsol": 0.15}, {"member": "fluorinated monoclinic HfO₂(001), with 7.6 bridging F per nm²", "note": "4f7/2 of surface Hf bonded to 4 O and 2 F, and to Cl of the species; the mean of 1 at 0.18 and 1 at 0.64 in r²SCAN; its sort is unchecked against measurements", "r²SCAN": 0.41, "HSE06": 0.44, "PBEsol": 0.39}, {"member": "hydroxylated monoclinic HfO₂(001), with 7.6 bridging OH per nm²", "note": "4f7/2 of surface Hf bonded to 6 O, and to Cl of the species; its sort is unchecked against measurements", "r²SCAN": 0.43, "HSE06": 0.45, "PBEsol": 0.4}], "agreement": {"margin": 0.1, "all methods": {"on_each_member's_sign": {"agree": 3, "disagree": 0}, "on_each_pair's_order": {"agree": 2, "disagree": 0, "too_close_to_tell": 1}}, "HSE06 against r²SCAN": {"on_each_member's_sign": {"agree": 3, "disagree": 0}, "on_each_pair's_order": {"agree": 2, "disagree": 0, "too_close_to_tell": 1}, "mean_difference": 0.0233, "mean_absolute_difference_as_percent_of_the_mean_size": 7.0, "mean_absolute_difference_in_changes_between_members_as_percent_of_their_mean_size": 3.7}, "PBEsol against r²SCAN": {"on_each_member's_sign": {"agree": 3, "disagree": 0}, "on_each_pair's_order": {"agree": 2, "disagree": 0, "too_close_to_tell": 1}, "mean_difference": -0.02, "mean_absolute_difference_as_percent_of_the_mean_size": 6.0, "mean_absolute_difference_in_changes_between_members_as_percent_of_their_mean_size": 7.4}}}]}